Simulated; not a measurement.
{"formula": "B4C", "space_group": "Cm", "property": "sound speeds, the Debye temperature, and rough estimates of the thermal conductivity", "method": {"name": "Christoffel's equation for sound, starting from the crystal as relaxed in r²SCAN+D4", "program": "dft", "run_in": "r²SCAN+D4", "by_quantity": ["Debye temperature, longitudinal speed of sound, transverse speed of sound: r²SCAN+D4, from the elastic constants"], "in_general": "The elastic constants, from strained cells in the ground state's own method, give the speeds and the Debye temperature. Cahill's model gives the conductivity of a glass, and Slack's formula a rough one for the crystal, with no scattering calculated and the anharmonicity guessed from Poisson's ratio. In our test on 51 measured crystals, with r²SCAN's elastic constants, Slack's was typically off by a factor of 2.6, either way. The ground state's own program gives the stresses. Our own scripts fit the elastic constants to them, and apply the published formulas.", "caveats": ["Real boron carbide has mostly B₁₁C icosahedra and C–B–C chains, and is rhombohedral because the C takes different places in different icosahedra. In this ordered monoclinic model it always takes the same."]}, "values": {"longitudinal_sound_speed_of_a_polycrystal_in_km/s": 14.48, "shear_sound_speed_of_a_polycrystal_in_km/s": 9.2, "Debye_mean_of_the_sound_speeds_in_km/s": 10.09, "highest_sound_speed_in_any_direction_in_km/s": 15.35, "lowest_sound_speed_in_any_direction_in_km/s": 8.27, "acoustic_impedance_of_a_polycrystal_in_MRayl": 37.0, "Debye_temperature_from_the_elastic_constants_in_K": 1557, "least_lattice_thermal_conductivity_at_300_K_by_Cahill's_model_in_W/(m_K)": 1.85, "lattice_thermal_conductivity_at_300_K_by_Slack's_formula_in_W/(m_K)": 112.2}, "structure": {"cell": {"a": 8.738, "b": 5.588, "c": 5.042, "beta": 118.88}, "sites": [["B", "2a", 0, 0, 0], ["B", "2a", 0.1853, 0, 0.657], ["B", "2a", 0.3836, 0, 0.6315], ["B", "2a", 0.6941, 0, 0.81], ["B", "4b", 0.0249, 0.1623, 0.3242], ["B", "4b", 0.1326, 0.2564, 0.1192], ["B", "4b", 0.2513, 0.2539, 0.5139], ["B", "4b", 0.3569, 0.1608, 0.3043], ["C", "2a", 0.1965, 0, 0.9946], ["C", "2a", 0.5729, 0, 0.9246], ["C", "2a", 0.8173, 0, 0.7007]], "relaxed_in": "r²SCAN+D4", "starting_structure": "a calculated one from the Materials Project"}, "notes_on_the_results": {"notes": ["Sound, from the elastic constants by the DFT code's r²SCAN+D4: in a polycrystal 14.48 km/s lengthwise and 9.20 in shear, from a bulk modulus of 247 GPa, a shear modulus of 216 GPa and a density of 2.55 g/cm³. Its acoustic impedance is 37.0 MRayl.", "The three waves' speeds in km/s are 14.41, 8.97 and 8.89 along a; 14.96, 9.79 and 8.36 along b; 14.20, 9.98 and 8.63 along c. Over all directions they range from 8.27 to 15.35.", "Debye temperature: 1557 K, from a mean speed of 10.09 km/s, which is over the single crystal's directions and weights the slowest waves most.", "Cahill's model gives 1.85 W/(m K) at 300 K for the conductivity that its lattice would have as a glass, which is roughly the least that it could have.", "Slack's formula gives 110 W/(m K) at 300 K, for 15 atoms in the primitive cell and a Grüneisen parameter of 1.15, which is only guessed from Poisson's ratio, 0.16. No scattering of phonons was calculated.", "A scan of these strained cells with the program dftd4 found no sharp step in D4."]}, "run_times": {"this_calculation": ["r²SCAN+D4 relaxation in a fixed cell for the elastic constants, 9 runs (15 atoms, 180 k-points): from 10 s (3 steps) to 48 s (5 steps) on 16 vCPUs, summing to 3.2 min.", "dftd4, D4 dispersion coefficients under strain (15 atoms): 2 s on 4 vCPUs (AMD EPYC).", "Together these used 51 vCPU-minutes."]}}